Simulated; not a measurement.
{"formula": "V5CP2", "space_group": "Pbam", "property": "plasma frequency and Fermi velocity", "method": {"name": "r²SCAN", "program": "The DFT code and BoltzTraP2 26.3.1", "known_error": "In our tests on 28 metals, its plasma frequencies missed the measured ones by 13% in the median and were mostly too high, most of all in the magnets Fe and FeSn, at 1.7 and 2.6 times the measured."}, "notes": ["BoltzTraP2 interpolated the bands from 484 irreducible k-points. The sums over the Fermi surface are at 300 K, without spin–orbit coupling. The plasma frequency is Drude's, unscreened. All electrons are taken to have one mean free path λ, which isn't calculated. Correlations that make electrons heavier are left out."], "values": {"plasma_frequency_eV": 2.52, "rms_fermi_velocity_1e5_m_per_s": 1.98, "resistivity_times_mean_free_path_1e-16_ohm_m2": 17.1, "lowest_plasma_frequency_eV": 2.01, "highest_plasma_frequency_eV": 3.0, "resistivity_times_mean_free_path_along_best_axis_1e-16_ohm_m2": 13.0, "resistivity_times_mean_free_path_along_worst_axis_1e-16_ohm_m2": 24.2}, "structure": {"cell": {"a": 6.436, "b": 9.165, "c": 3.143}, "sites": [["V", "2a", 0, 0, 0], ["V", "4g", 0.1346, 0.3062, 0], ["V", "4h", 0.1914, 0.5641, 0.5], ["C", "2c", 0, 0.5, 0], ["P", "4h", 0.083, 0.8216, 0.5]], "relaxed_in": "r²SCAN", "starting_structure": "a calculated one from the Alexandria database"}, "ground_state": {"method": "r²SCAN", "program": "dft", "energy_above_hull_meV_per_atom": 11, "magnetic_order": "none"}, "notes_on_the_results": {"notes": ["The plasma frequency is 3.00 eV along b, 2.44 along a and 2.01 along c, with a root mean square of 2.52. On their own k-mesh, these sums have 0.71 states per eV and atom at the Fermi level.", "The resistivity times λ is 13.0 × 10⁻¹⁶ Ω m² along b, 17.4 along a and 24.2 along c, with a harmonic mean of 17.1."]}, "run_times": {"this_property": ["r²SCAN single point with band energies, 5 runs (16 atoms, 264 k-points): from 15 s (bands at 90 k-points) to 22 s (bands at 320 k-points) on 16 vCPUs (AMD EPYC), summing to 92 s.", "BoltzTraP2, band interpolation and Boltzmann transport, 3 runs (16 atoms, 12 bands): from 3 s (192 irreducible k-points) to 5 s (484 irreducible k-points) on 4 vCPUs (AMD EPYC), summing to 12 s.", "Together these used 25 vCPU-minutes."]}}